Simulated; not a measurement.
{"formula": "Cu2AlSeS2", "space_group": "Cc", "property": "Bader charges", "method": {"name": "r²SCAN, with Bader's analysis of the density", "program": "our DFT code", "known_error": "In our tests on over 100 crystals, our DFT code's and VASP's mean charges of an element differed by 0.01 e in the median, and by about 0.3 e at most, in perchlorates, where our DFT code's match a calculation with all the electrons."}, "notes": ["A Bader charge is not an oxidation state: in a salt it's usually smaller, and in an alloy it also counts how the atoms share the space.", "Our own script averages the atoms' charges, and gives any maximum of the density on a bond between two like atoms of a non-metal or metalloid to those atoms.", "Electrons between the atoms, as in an electride, count as an atom's unless the density has a maximum there."], "values": {"mean_charges_e": {"Cu": 0.59, "Al": 2.27, "Se": -1.25, "S": -1.1}, "mean_basin_volumes_Å3": {"Cu": 13.6, "Al": 5.8, "Se": 31.1, "S": 25.3}}, "structure": {"cell": {"a": 6.574, "b": 11.322, "c": 6.531, "beta": 109.45}, "sites": [["Cu", "4a", 0, 0.0823, 0], ["Cu", "4a", 0.0384, 0.2405, 0.504], ["Al", "4a", 0.0403, 0.4087, 0.025], ["Se", "4a", 0.3984, 0.0852, 0.1345], ["S", "4a", 0.4035, 0.2519, 0.6369], ["S", "4a", 0.4025, 0.4157, 0.1349]], "relaxed_in": "r²SCAN", "starting_structure": "a calculated one from the Open Quantum Materials Database"}, "ground_state": {"method": "r²SCAN", "program": "our DFT code", "energy_above_hull_meV_per_atom": 34, "magnetic_order": "none"}, "run_times": {"this_property": ["Our DFT code, r²SCAN single point with Bader charges (12 atoms, 448 k-points): 31 s on 16 vCPUs (AMD EPYC)."]}}